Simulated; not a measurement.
{"formula": "HgIn2HfBr6", "space_group": "P1", "property": "relaxed structure and formation energy", "method": {"name": "r²SCAN+rVV10", "program": "our DFT code"}, "notes": ["DFT took every step of the relaxation. No distortion of lower symmetry was looked for, except any that an order of spins or orbitals brings, so the crystal may be unstable against one.", "The values with spin–orbit coupling rest on a further run, with no atom moved. All the others leave it out. In our tests on six compounds, our DFT code and VASP differed by 0.01 eV per atom on average in the coupling's effect on the formation energy.", "The hull is built from a list of measured and predicted phases of these elements, in the same method. Most of those were relaxed by a learned potential and then loosely by DFT, which in a few left the potential's cell as it was.", "In our tests the cohesive energies of 22 transition metals missed by 0.4 eV per atom on average, and a compound carries its elements' errors in proportion.", "A label such as In1 counts that element's sites, in the structure's order.", "Our list of phases has no other structure of this formula, so none was compared.", "The gap of a halide in r²SCAN+rVV10 is typically 25 to 35% too narrow, by our tests."], "caution": "Some of these results are doubtful; see the notes after them.", "values": {"formation_energy_eV_per_atom": -1.075, "energy_above_hull_meV_per_atom": 43, "cohesive_energy_eV_per_atom": 3.24, "band_gap_eV": 1.53, "gap_is_direct": true, "least_direct_gap_eV": 1.53, "density_g_per_cm3": 5.78, "volume_Å3_per_atom": 31.28, "magnetic_order": "none", "formation_energy_with_spin_orbit_eV_per_atom": -1.063, "band_gap_with_spin_orbit_eV": 1.5, "least_direct_gap_with_spin_orbit_eV": 1.5, "dimensions_of_bonding": 3, "is_polar": true, "nearest_neighbours_Å": {"Hf–Br": 2.56, "Hg–In": 2.97}, "neighbours": {"Hg": "2 In at 2.97 and 3.07 Å and 3 Br (1 at 3.37, 1 at 3.44 and 1 at 3.52 Å) [HgBr₃, with angles of 65, 80 and 111°; 3 more Br at 3.59 to 3.64 Å]", "In1": "1 Hg at 2.97 Å, 6 Br at 3.30 to 3.43 Å and 1 In at 3.36 Å", "In2": "1 Hg at 3.07 Å, 4 Br at 3.08 to 3.47 Å and 1 In at 3.36 Å [InBr₄, all to one side, with angles of 68 to 123°; 1 more Br at 3.65 Å]", "Hf": "6 Br at 2.56 to 2.66 Å [HfBr₆ octahedron]", "Br1, Br2 and Br5": "1 Hf at 2.61 to 2.66 Å and 2 In at 3.08 to 3.47 Å", "Br3 and Br4": "1 Hf at 2.56 to 2.59 Å and 1 In at 3.37 to 3.43 Å (Hf–Br–In 97 to 124°)", "Br6": "1 Hf at 2.61 Å, 2 In at 3.28 and 3.40 Å and 1 Hg at 3.37 Å"}, "lowest_mixture_of_other_formulas": [{"formula": "In2HfBr6", "space_group": "P2_1/c", "share_of_atoms": 0.9, "formation_energy_eV_per_atom": -1.242, "structure_is_from": "OQMD"}, {"formula": "Hg", "share_of_atoms": 0.1}], "energy_above_that_mixture_meV_per_atom": 43}, "structure": {"cell": {"a": 6.755, "b": 7.571, "c": 7.15, "alpha": 92.35, "beta": 99.3, "gamma": 118.94}, "sites": [["Hg", "1a", 0, 0, 0], ["In", "1a", 1.0129, 0.3759, 1.1575], ["In", "1a", 0.9598, 0.7616, 0.3429], ["Hf", "1a", -0.4896, 0.3665, 0.6636], ["Br", "1a", 0.5078, 0.6648, 0.4811], ["Br", "1a", 0.055, 0.1631, 0.5597], ["Br", "1a", 0.513, 1.0803, 0.8411], ["Br", "1a", 0.5292, 0.1968, 0.3502], ["Br", "1a", 0.4781, 0.5405, -0.0292], ["Br", "1a", 0.9599, 0.59, 0.7567]], "relaxed_in": "r²SCAN+rVV10", "before_relaxation": {"source": "a calculated one from the Alexandria database", "space_group": "P1", "cell": {"a": 7.768, "b": 8.018, "c": 8.807, "alpha": 91.03, "beta": 116.1, "gamma": 118.62}, "sites": [["Hg", "1a", 0, 0, 0], ["In", "1a", 0.661, 0.3182, 0.9761], ["In", "1a", 0.6995, 0.8504, 0.5426], ["Hf", "1a", 0.0041, 0.4963, 0.5052], ["Br", "1a", 0.1662, 0.4707, 0.3021], ["Br", "1a", 0.1732, 0.3174, 0.7051], ["Br", "1a", 0.3746, 0.8441, 0.6965], ["Br", "1a", 0.6267, 0.1457, 0.2949], ["Br", "1a", 0.8137, 0.6619, 0.2872], ["Br", "1a", 0.8287, 0.5257, 0.6901]]}}, "notes_on_the_results": {"notes": ["The crystal's relaxation moved far from the starting structure.", "Through its 3 Br, Hg shares edges with 1 In and 1 Hf, and corners with 4 In and 1 Hf. Through its 6 Br, In1 shares edges with 1 In and 2 Hf, and corners with 3 Hg, 2 In (In–Br–In 94 to 170°) and 2 Hf. Through its 4 Br, In2 shares edges with 1 Hg, 1 In and 1 Hf, and corners with 1 Hg, 2 In (In–Br–In 94 to 170°) and 2 Hf. Through its 6 Br, Hf shares edges with 1 Hg and 3 In, and corners with 1 Hg and 4 In.", "Started from a learned potential's guess instead, DFT relaxes the crystal into another form, which isn't clearly lower.", "The formation energy is relative to solid Hg, fcc In, hcp Hf and solid Br₂.", "No moments survive from a start with parallel spins.", "The band gap is direct, at the zone-boundary point k = (0.5, −0.5, 0). Here k is in the reciprocal axes of the conventional cell."], "on_the_method": {"known_error": "On compounds with a large volume per atom in our tests, it missed measured formation enthalpies by 0.06 eV per atom and volumes by 1.7% on average. Its competing phases and elements may have used any of our builds. Put on one zero, their energies agreed within 0.13 meV per atom in nine of ten, but about one magnetic run in fifty ended in another state."}}, "run_times": {"relaxation_and_ground_state": ["The learned potential PET-MAD, first guess at the structure, which DFT may not use (10 atoms): 18 s on 4 vCPUs (Intel Xeon).", "Our DFT code, r²SCAN+rVV10 single point, 2 runs (10 atoms, spin-polarised): 19 s (3×3×3 k-mesh) and 22 s (36 k-points) on 16 vCPUs (Intel Xeon).", "Our DFT code, r²SCAN+rVV10 single point (10 atoms, 3×3×3 k-mesh): 15 s on 4 vCPUs (Intel Xeon).", "Our DFT code, r²SCAN+rVV10 relaxation, 7 runs (10 atoms): from 7 s (36 k-points, 2 steps) to 56 s (3×3×3 k-mesh, 24 steps) on 16 vCPUs (Intel Xeon), summing to 2.7 min.", "Our DFT code, r²SCAN+rVV10 single point with band energies, 2 runs (10 atoms, 36 k-points): 12 s (bands at 45 k-points) and 16 s (bands at 125 k-points) on 16 vCPUs (Intel Xeon).", "Our DFT code, r²SCAN+rVV10+SOC single point with band energies (10 atoms, 3×3×3 k-mesh, bands at 11 k-points): 15 s on 16 vCPUs (Intel Xeon).", "Together these used 68 vCPU-minutes."]}}